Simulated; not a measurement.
{"defect": "a regular Ga atom, as a place where a carrier may trap itself", "place": "1.1 Å into the amorphous InGa₃Zn₂O₈ from interface 1, amorphous InGa₃Zn₂O₈ under amorphous Al₂O₃", "stack": "amorphous Al₂O₃ on amorphous InGa₃Zn₂O₈", "series": ["regular sites of one stack as traps, in a stack of amorphous Al₂O₃ on amorphous InGa₃Zn₂O₈"], "model": "The clean cell has 270 atoms and is 11.0 × 11.0 Å in the plane. It repeats 14 Å of amorphous InGa₃Zn₂O₈ and 11 Å of amorphous Al₂O₃, with no vacuum. The periodic stack has 14 Å of amorphous InGa₃Zn₂O₈ and 11 Å of amorphous Al₂O₃, with two abrupt interfaces and no hydrogen. Both glasses were melted and quenched together, with walls to keep their cations from mixing, on the learned potential NEP89, and then annealed on the learned potential PET-MAD, while a restraint kept the layers from polarising along the normal. This one was chosen from 8 that r²SCAN relaxed, by their energies, gaps, built-in fields and odd coordinations. It was quenched as InGaZnO₄, and Ga then replaced half of the In, evenly in depth and on the sites with fewer neighbours. r²SCAN aged it by keeping whichever of 1022 local disturbances lowered it, and relaxed its atoms and its period at a fixed area. The glass rearranged on that replacement, with atoms moving by up to 2.2 Å, so a site may have other neighbours than in the InGaZnO₄ stack. It is one model of many possible local structures.", "method": "Plane-wave PAW DFT in our DFT code, with waves that fade out about a cutoff of 510 eV and end at 561, the one k-point (¼, ¼, ¼) and 0.01 eV of Gaussian smearing. The meta-GGA r²SCAN and the screened hybrid HSE06 each relaxed all the atoms, at a fixed lattice. The learned potential PET-MAD, which knows no charge, relaxed 40 starts near this site and proposed 10 forms. Rough neutral single points, and then the relaxed states' orbitals, suggested which charges could be stable with the Fermi level between about 0.0 and 4.5 eV on HSE06's scale below. No charge past ±4 was tried, nor past ±2 in a cell that differs from the clean one only by an O atom or an added H. r²SCAN relaxed the likeliest forms, and some that were built by rule, with the charge 0 or −1. In each charge that it held, it also relaxed any new form among the lowest two that another learned potential found from those forms and 32 or more distortions. That search had two rounds, whose starts and forms are counted together, repeats included. The second had more and other distortions, and handed up to twice as many forms to r²SCAN. HSE06 relaxed the lowest of them and further starts, with the charge 0 or −1. Each charge's lowest state was then solved again, in every functional, with a free spin and a search for lower electronic states. A charge counts only if it stays at the defect. Its periodic images are removed by this study's own solution of Komsa and Pasquarello's model, with a Gaussian charge and a fitted dipole between layers of calculated permittivity, lined up at the far atoms. As a check, HSE06 relaxed each state again in a cell of twice the area, without that search. A layer's band edges are calculated apart, in the same functional on a k-mesh, and lined up by the potential at its inner atoms. They are the bulk material's, and lack a thin layer's confinement, though a monolayer's are those of the lone sheet. A crystal's have r²SCAN's shift from spin–orbit coupling, which nothing else has, and a glass's lie in the tails of its bands. No energy has vibrations or temperature.", "known_errors": "Against 10 measured levels of dangling bonds at Si and SiC under SiO₂, HSE06 was 0.58 eV off on average (28% of the gap). That failed our check, as it did no better between like cases than predicting no change. On Si its +1/0 levels were on average 0.31 eV too low (28%), and its 0/−1 levels 0.13 eV too high (12%). On SiC those of a C adatom over a second-layer C, which may not be the measured centre, were 2.01 eV too high (62%). Against 46 measured levels of main-group defects in bulk crystals, placed in the middle of such stacks' channels, HSE06 gave a value for 43, and was 0.13 eV off on average (7% of the gap). That missed our marks, but beat predicting no change between like cases. Against 24 measured levels of transition metals placed likewise, HSE06 was 0.18 eV off on average (13% of the gap). That passed our check. Against 9 measured levels in insulators, which are less surely assigned, HSE06 gave a value for 7, and was 0.54 eV off on average (8% of the insulator's calculated gap), mostly too low. That missed our marks, but beat predicting no change between like cases. Against 36 measured valence offsets at insulators, HSE06 was 0.73 eV off on average (36% of their size), mostly too low. That missed our marks, but beat predicting no change between like cases. HSE06's isotropic hyperfine couplings were a median of 22% from 9 measured ones. That missed our marks, but beat predicting no change between like cases. A 4×4 k-mesh moved r²SCAN's formation energies of seven defects by up to 0.03 eV (about 1%) in a stack on Si that is 12 Å wide, and a Si vacancy's by 0.18 eV (about 5%) in one of 11 Å. The search for forms had one round unless the method says two, and it can miss a lower one, above all in a glass. After one round, a harder search put some charge over 0.1 eV lower in r²SCAN in 18 of 70 random defects, by 0.55 eV on average (19% of those formation energies) and up to 1.3. After two, a third round did so in 8 of 50 others, by 0.47 eV on average (23% of those formation energies) and up to 1.0. A state with fewer than two unpaired electrons had our DFT code's light search for lower electronic states, and its standard one lowered none of 180 such states. In 139 defects, VASP's r²SCAN levels on the same structures differed by 0.02 eV on average (0.8% of the first layer's HSE06 gap).", "notes": ["The clean stack has this site as it stands, so the formation energies are only those of charging or reshaping it.", "None of the other charges that were tried gave HSE06 a deep level in that range. This cell can't show a shallow level.", "In HSE06 the valence band of amorphous Al₂O₃ reaches into the gap of amorphous InGa₃Zn₂O₈, to 0.25 eV, so a level or a Fermi level under that lies in that band."], "conventions": "Edges, levels and orbitals count from each functional's own valence edge of amorphous InGa₃Zn₂O₈, where that layer comes nearest to the defect. A formation energy has the Fermi level there. Atoms keep their numbers in the clean stack. The near atoms' places count from the defect's centre, with z across the layers. Each is at its periodic image nearest that, so a bond may cross the cell's edge. An IAO charge is an atom's charge in our DFT code's intrinsic atomic orbitals.", "the_site_in_the_clean_stack_in_HSE06": {"atoms": [{"atom": "Ga7", "bonds_angstrom": ["O 1.841", "O 1.853", "O 1.896", "O 1.941"], "bond_angles_degrees": [99.7, 100.9, 101.7, 103.4, 113.1, 137.9], "iao_charge": 1.17}]}, "band_edges_eV": {"HSE06": {"amorphous InGa₃Zn₂O₈": {"valence": 0.0, "conduction": 2.86}, "amorphous Al₂O₃": {"valence": 0.25, "conduction": 5.69}}, "HISS": {"amorphous InGa₃Zn₂O₈": {"valence": 0.0, "conduction": 3.81}, "amorphous Al₂O₃": {"valence": 0.19, "conduction": 6.7}}, "TASK": {"amorphous InGa₃Zn₂O₈": {"valence": 0.0, "conduction": 2.71}, "amorphous Al₂O₃": {"valence": 0.15, "conduction": 6.26}}, "r²SCAN": {"amorphous InGa₃Zn₂O₈": {"valence": 0.0, "conduction": 1.71}, "amorphous Al₂O₃": {"valence": 0.19, "conduction": 4.56}}}, "lowest held charges as the Fermi level rises through the gap of amorphous InGa₃Zn₂O₈": {"HSE06": ["0"], "HISS": ["0"], "TASK": ["0"], "r²SCAN": ["0"]}, "charge_states": [{"charge": "0", "formation_energy_eV": {"HSE06": 0.0, "HISS": 0.0, "r²SCAN": 0.0}, "in_HSE06": {"net_spin_moment_mu_B": 0, "atoms": [{"atom": "Ga7", "bonds_angstrom": {"O225": 1.841, "O84": 1.852, "O102": 1.896, "O119": 1.941}, "bond_angles_degrees": [99.7, 100.9, 101.7, 103.4, 113.1, 137.9], "iao_charge": 1.17, "iao_charge_in_the_clean_stack": 1.17}], "largest_move_of_a_host_atom_angstrom": {"within 5 Å": 0.0, "beyond": 0.01}, "included_correction_for_periodic_images_eV": 0.0, "near_atoms_angstrom": {"Ga7": [0.0, 0.0, 0.0], "O225": [-0.13, 0.92, 1.59], "O84": [-1.36, -1.26, 0.12], "O102": [-0.07, 0.38, -1.86], "O119": [1.77, -0.78, 0.15], "O117": [0.44, 2.96, -0.03], "Al146": [0.12, -0.1, 3.09], "Al169": [1.86, -2.04, 1.44], "O113": [0.49, -1.82, 2.48], "Ga2": [-0.37, -1.19, -2.92], "Ga14": [-3.11, -0.86, 0.7], "Ga25": [-0.4, 2.84, 1.73], "O264": [-3.29, 0.93, 0.95], "Ga12": [3.34, -0.83, -0.94], "Ga39": [-0.27, 1.85, -3.04], "Zn59": [-2.02, -2.79, -1.1], "O115": [-1.56, -0.88, 3.25]}}, "change of HSE06's formation energy in a cell of twice the area, eV": 0.0}], "charges_tried_and_not_held": {"HSE06": {"−1": "an electron lay in the stack's own empty states, wholly or in part"}, "r²SCAN": {"−1": "an electron lay in the stack's own empty states, wholly or in part"}}, "run_times": ["r²SCAN relaxation in our DFT code, 7 runs (270 atoms): 73 to 375 s each on 16 vCPUs (AMD EPYC, AMD EPYC 9755, Intel Xeon).", "search of the defect's forms with the learned potential PET-MAD, 2 runs (270 atoms): 214 to 335 s each on 16 vCPUs (AMD EPYC).", "r²SCAN single point with a search for lower states in our DFT code, 2 runs (270 atoms): 137 to 519 s each on 16 vCPUs (AMD EPYC, Intel Xeon).", "r²SCAN rough single points on the proposed forms in our DFT code, 2 runs (270 atoms): 38 to 125 s each on 16 vCPUs (AMD EPYC).", "relaxations with a learned potential, and not DFT, 2 runs (270 atoms): 7 to 11 s each on one shared H100.", "HSE06 relaxation in our DFT code, 2 runs (270 to 540 atoms): 25 to 29 s each on one H200.", "HSE06 single point with a search for lower states in our DFT code (270 atoms): 588 s on 32 vCPUs (AMD EPYC).", "HSE06 relaxation in our DFT code (270 atoms): 670 s on 16 vCPUs (Intel Xeon 6975P-C).", "HSE06 relaxation in our DFT code, 2 runs (270 to 540 atoms): 28 to 36 s each on one H100.", "HSE06 single point with a search for lower states in our DFT code (270 atoms): 40 s on one H100.", "HISS single point with a search for lower states in our DFT code (270 atoms): 75 s on one H100.", "HISS single point with a search for lower states in our DFT code (270 atoms): 559 s on 32 vCPUs (AMD EPYC).", "TASK single point with a search for lower states in our DFT code (270 atoms): 18 s on one H100.", "TASK single point with a search for lower states in our DFT code (270 atoms): 145 s on 16 vCPUs (AMD EPYC)."]}